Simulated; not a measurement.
{"formula": "Cr4Co8Al3Ge", "space_group": "R-3m", "property": "Bader charges", "method": {"name": "r²SCAN, with Bader's analysis of the density", "program": "our DFT code", "known_error": "In our tests on over 100 crystals, our DFT code's and VASP's mean charges of an element differed by 0.01 e in the median, and by about 0.3 e at most, in perchlorates, where our DFT code's match a calculation with all the electrons."}, "notes": ["Sites are numbered by element in the order of the structure's list, and are given only where an element's atoms differ by 0.05 e or more.", "A Bader charge is not an oxidation state: in a salt it's usually smaller, and in an alloy it also counts how the atoms share the space.", "Our own script averages the atoms' charges, and gives any maximum of the density on a bond between two like atoms of a non-metal or metalloid to those atoms.", "Electrons between the atoms, as in an electride, count as an atom's unless the density has a maximum there.", "The remaining notes are on the crystal's structure and ground state.", "r²SCAN puts the magnetic metals Cr, Fe and Co too low in energy beside many of their compounds, so one that has been made can seem unstable, most of all where that element is among its competing phases.", "r²SCAN can give a metal moments that are too large, or that the real one lacks, and can choose the wrong order."], "caution": "The crystal's structure or ground state is in some doubt; see the notes after the results.", "values": {"mean_charges_e": {"Cr": 0.67, "Co": -1.05, "Al": 1.95, "Ge": -0.12}, "charges_of_unlike_sites_e": {"Cr1": 0.7, "Cr2": 0.65, "Co1": -1.3, "Co2": -0.58, "Co3": -1.3, "Co4": -1.04}, "mean_basin_volumes_Å3": {"Cr": 10.1, "Co": 14.1, "Al": 5.2, "Ge": 13.2}}, "structure": {"cell": {"a": 4.009, "c": 39.293}, "sites": [["Cr", "6c", 0, 0, 0.1243], ["Cr", "6c", 0, 0, 0.375], ["Co", "6c", 0, 0, 0.0623], ["Co", "6c", 0, 0, 0.1872], ["Co", "6c", 0, 0, 0.3126], ["Co", "6c", 0, 0, 0.4378], ["Al", "3a", 0, 0, 0], ["Al", "6c", 0, 0, 0.2501], ["Ge", "3b", 0, 0, 0.5]], "relaxed_in": "r²SCAN", "starting_structure": "a calculated one, made by putting other elements into a structure from the Materials Project or the Crystallography Open Database and relaxing it with the learned potential PET-OMat"}, "ground_state": {"method": "r²SCAN", "program": "our DFT code", "energy_above_hull_meV_per_atom": 50, "magnetic_order": "ferromagnetic", "kind_of_order_is_decided_in_this_method": false}, "notes_on_the_results": {"notes": ["The remaining notes are on the crystal's structure and ground state.", "The magnetic order is undecided, since the lowest states are too close to rank with confidence."]}, "run_times": {"this_property": ["Our DFT code, r²SCAN single point with Bader charges (16 atoms, 1,352 k-points, spin-polarised): 3.6 min on 16 vCPUs (Intel Xeon)."]}}